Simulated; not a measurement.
{"formula": "NpBr2F", "space_group": "R3m", "property": "magnetic ground state among collinear orders", "method": {"name": "r²SCAN+rVV10", "program": "dft", "known_error": "On compounds of Ce, Yb and the actinides in our tests, it told rightly whether a magnet has a net moment or is an antiferromagnet in 29 of 41, and gave moments to 30 of 43 that have no magnetic order."}, "notes": ["The moments are spins alone, and a site's is that within a sphere whose radius is about 0.4 of its atom's shortest bond.", "The values with spin–orbit coupling rest on a further run, with no atom moved and the spins started along c. All the others leave it out. A small change in an actinide's spin doesn't show that the coupling matters little.", "A partly filled 5f shell has several states in r²SCAN, and a calculation can end in one that is up to 0.1 eV per atom above the lowest, with another gap and another ranking of the magnetic orders.", "The moments on neptunium are the spins alone, without the orbital moment, which opposes the spin and is usually as large or larger. The real moments on neptunium, and their order, may be quite different, or they may vanish.", "r²SCAN puts the filled 5f levels of neptunium too high and the empty ones too low, so the real gap may be much wider than r²SCAN's, as it was by 1.5 to 2 eV in our tests of three dioxides.", "With spin–orbit coupling a gap in r²SCAN+rVV10 is usually too narrow, so it needn't be nearer the real one than the gap without."], "caution": "Some of these results are doubtful; see the notes after them.", "values": {"magnetic_order": "ferromagnetic", "kind_of_order_is_decided_in_this_method": false, "net_moment_μB_per_formula_unit": 4.0, "magnetisation_T": 0.45, "site_moments_μB": {"Np": 3.49}, "with_spin_orbit": {"sizes_of_spin_moments_μB": {"Np": 3.37}, "net_spin_moment_μB_per_formula_unit": 3.88}, "without_it_on_the_same_k_points": {"sizes_of_spin_moments_μB": {"Np": 3.49}, "net_spin_moment_μB_per_formula_unit": 4.0}, "list_of_orders": [{"order": "parallel spins", "energy_meV_per_magnetic_atom": 0}, {"order": "spins opposed in none of the Np–Np pairs at 4.15 Å, none at 7.18 Å and all at 7.37 Å", "energy_meV_per_magnetic_atom": 0.1}, {"order": "spins opposed in 1/3 of the Np–Np pairs at 4.15 Å, 2/3 at 7.18 Å and 1/6 at 7.37 Å", "energy_meV_per_magnetic_atom": 2.3}, {"order": "spins opposed in 2/3 of the Np–Np pairs at 4.15 Å, 1/3 at 7.18 Å and 1/3 at 7.37 Å", "energy_meV_per_magnetic_atom": 4.5}]}, "structure": {"cell": {"a": 4.145, "c": 20.914}, "sites": [["Np", "3a", 0, 0, 0], ["Br", "3a", 0, 0, 0.2407], ["Br", "3a", 0, 0, 0.4269], ["F", "3a", 0, 0, 0.6682]], "relaxed_in": "r²SCAN+rVV10", "starting_structure": "a calculated one from the Alexandria database"}, "ground_state": {"method": "r²SCAN+rVV10", "program": "dft", "energy_above_hull_meV_per_atom": 0}, "notes_on_the_results": {"notes": ["By their coarse meshes of k-points, the list's energies can be several meV off.", "The magnetic order is undecided, since the lowest states are too close to rank with confidence. One of them has opposed spins and no net moment, and the values are for another.", "This is the lowest state found from ten collinear starts. The list's distances and energies, per Np, are from rougher runs with fewer k-points, on the structure relaxed from parallel spins. With the full k-points, and relaxed only where that promised a gain, the best other state lies 0.1 meV per Np higher. In the rougher runs, an opposed order at +2.3 meV per Np has a gap in r²SCAN+rVV10 that is 0.06 eV wider than parallel spins'. The list leaves out further states, from +5.0 up."]}}